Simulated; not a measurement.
{"formula": "CsRbNa2I4", "space_group": "P2/m", "property": "spin–orbit splittings at the band edges", "method": {"name": "r²SCAN with spin–orbit coupling", "program": "dft", "known_error": "In our tests on 11 semiconductors with no atom heavier than tellurium, r²SCAN's split-off energies were typically 5% under the measured ones (in Carrier and Wei, arXiv:cond-mat/0403409), while its gaps are usually too narrow, and its spin splittings have had only one test against measurement (Sakano et al., arXiv:1205.3005)."}, "notes": ["The bands, and so the gap, were made self-consistent with spin–orbit coupling, with no atom moved.", "The crystal has an inversion, which with time reversal keeps every level twofold, so no band's spins are split.", "The remaining notes are on the crystal's structure and ground state.", "The gap of a halide in r²SCAN+rVV10 is typically 25 to 35% too narrow, by our tests.", "With spin–orbit coupling a gap in r²SCAN+rVV10 is usually too narrow, so it needn't be nearer the real one than the gap without."], "values": {"r²SCAN_gap_without_the_coupling_eV": 4.29, "r²SCAN_gap_with_the_coupling_eV": 3.99, "valence_top_at": "Γ", "conduction_bottom_at": "Γ", "valence_spin_splitting_meV": 0, "valence_spin_splitting_coefficient_α_eV_Å": 0, "conduction_spin_splitting_meV": 0, "conduction_spin_splitting_coefficient_α_eV_Å": 0}, "structure": {"cell": {"a": 8.372, "b": 4.818, "c": 8.73, "beta": 108.54}, "sites": [["Cs", "1a", 0, 0, 0], ["Rb", "1e", 0.5, 0.5, 0], ["Na", "1f", 0, 0.5, 0.5], ["Na", "1g", 0.5, 0, 0.5], ["I", "2m", 0.2433, 0, 0.7107], ["I", "2n", 0.2713, 0.5, 0.2946]], "relaxed_in": "r²SCAN+rVV10", "starting_structure": "a calculated one from the Alexandria database"}, "ground_state": {"method": "r²SCAN+rVV10", "program": "dft", "energy_above_hull_meV_per_atom": 39, "magnetic_order": "none"}, "notes_on_the_results": {"notes": ["Without the coupling, the valence edge at Γ has three levels within 32 meV. With it, the second pair of levels there lies 19 meV lower than the first, and the third 362 meV lower. The closest fit to one threefold level has a split-off energy of 351 meV. That doesn't count as a value, since without the coupling another level lies 312 meV lower, and the coupling here may be strong enough to mingle the two.", "Without the coupling, the conduction edge isn't a threefold level that lies clear of the other bands, so it gets no split-off energy."]}, "run_times": {"this_property": ["r²SCAN single point, 2 runs (8 atoms): 11 s (32 k-points) and 22 s (120 k-points) on 4 vCPUs (Intel Xeon).", "r²SCAN single point with band energies (8 atoms, 32 k-points, bands at 88 k-points): 9 s on 16 vCPUs (Intel Xeon).", "r²SCAN single point with band energies (8 atoms, 32 k-points, bands at 5 k-points): 11 s on 4 vCPUs (Intel Xeon).", "r²SCAN+SOC single point with band energies (8 atoms, 32 k-points, with a search for the band edges over many further k-points): 11 s on 16 vCPUs (Intel Xeon).", "Together these used 8.3 vCPU-minutes."]}}